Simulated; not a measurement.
{"material": "amorphous Bi₄₀Nb₁₉Te₄₁ oxide", "family": "optical oxide films and glasses", "design": {"base": "Te", "second": "Nb", "second_percent": 19, "third": "Bi", "third_percent": 40, "fourth": null, "fourth_percent": 0}, "nominal_atomic_percent": {"Bi": 13.82, "Nb": 6.56, "O": 65.46, "Te": 14.16}, "method": "One cell of this glass, which learned potentials quenched from the melt and DFT then relaxed. One cell's values scatter about the glass's. Springs kept the hot anions from pairing. So fast a quench leaves more disorder than a real glass has, and the composition may really crystallise or unmix. VASP then calculated the cells in r²SCAN+rVV10 at one k-point, without spin. A cell counts as relaxed if no force is over 0.15 eV/Å. A learned potential proposes how the ions follow a strain or a field, and directions in which it slides are pinned. That can leave one cell's modulus a fifth too high. The moduli are Voigt's averages, an upper bound. Neighbours are counted within 1.32 times the cation's usual distance to its three nearest anions, and their means are over the cations. The mean bond length averages each kind of bond's median. The formation energy is from the elements' crystals and molecules, whose runs had their own cutoff and k-meshes, with no correction. The electrons' responses are plain r²SCAN's. The spectrum is of independent electrons on a finer mesh, with the empty bands raised by HSE06's shift. Tauc's line is fitted where α is 30,000 to 200,000 per cm, and no gap is given where it ends well below the cells' lowest transitions. The index is at 633 nm, from ε∞ in a finite field, with that spectrum's dispersion.", "check_against_measurements": {"summary": "Against measurements on dense films and bulk glasses of oxides and oxynitrides, this method's mean error, and its root-mean-square error in a change, were: density 1% low and 5% (45 cases); Young's modulus 18% low and 21% (29 cases); index 1% high and 3% (34 cases); dielectric constant κ 3% low and 37% (76 cases); Tauc gap 13% low and 23% (31 cases, and 1 with no value). Over amorphous materials of all sorts, they were 1% high and 2% for 50 bond lengths, and 1% high and 13% for 53 coordination numbers. No formation energy or thermal conductivity was compared.", "properties": {"density": {"bar": "met", "least_change_taken_as_resolved": "12%"}, "Young's modulus": {"bar": "missed, with an error in a change of 21% (23% among films), against a bar of 11% and 64% for predicting no change", "least_change_taken_as_resolved": "26%"}, "refractive index": {"bar": "missed, with an error in a change of 4.1% among films, against a bar of 3.5% and 19% for predicting no change", "least_change_taken_as_resolved": "7%"}, "dielectric constant κ": {"bar": "missed, with an error in a change of 37% (45% among films), against a bar of 15% and 90% for predicting no change", "least_change_taken_as_resolved": "57%"}, "Tauc gap": {"bar": "missed, with an error in a change of 23%, against a bar of 9% and 39% for predicting no change", "least_change_taken_as_resolved": "26%"}, "mean bond length": {"bar": "missed, with an error in a change of 2.7% among films, against a bar of 2% and 22% for predicting no change", "least_change_taken_as_resolved": "4%"}, "mean coordination number": {"bar": "missed, with an error in a change of 13% (15% among films), against a bar of 10% and 69% for predicting no change", "least_change_taken_as_resolved": "17%"}}}, "atoms_in_the_cell": {"Bi": 14, "Nb": 6, "O": 64, "Te": 14}, "density_g_per_cm3": 6.535, "youngs_modulus_gpa": 51.131, "mean_coordination": 5.147, "mean_bond_length_angstrom": 2.137, "formation_energy_ev_per_atom": -1.6, "bulk_modulus_gpa": 36.089, "shear_modulus_gpa": 20.228, "failures": [], "structure_from_the_learned_potential": {"cubic_cell_side_angstrom": 11.69, "positions_angstrom": {"Bi": [[7.972, 0.11, 3.43], [2.284, 2.076, 5.857], [0.636, 1.923, 9.916], [1.327, 10.984, 0.401], [7.378, 3.658, 2.826], [5.526, 9.831, 0.507], [7.111, 10.941, 8.883], [5.341, 5.32, 6.14], [2.98, 8.899, 2.676], [4.087, 8.205, 8.343], [5.919, 3.162, 11.162], [0.524, 6.682, 9.75], [4.001, 0.419, 9.379], [10.25, 8.93, 4.886]], "Nb": [[9.795, 1.709, 0.588], [1.64, 6.865, 6.186], [4.687, 11.576, 5.887], [11.566, 0.411, 3.584], [8.142, 5.959, 11.361], [8.017, 7.335, 7.958]], "O": [[4.156, 9.797, 5.246], [11.331, 10.231, 3.57], [9.978, 2.494, 10.493], [11.06, 3.169, 1.202], [3.478, 8.453, 0.55], [7.574, 9.75, 11.008], [7.238, 1.927, 3.921], [2.898, 6.71, 2.311], [1.411, 4.68, 9.824], [1.23, 6.781, 0.141], [5.373, 10.796, 7.577], [7.849, 9.148, 7.662], [0.462, 0.535, 5.518], [6.411, 10.805, 4.8], [2.008, 8.4, 7.494], [3.739, 0.972, 4.633], [8.95, 0.077, 0.028], [10.163, 7.946, 8.322], [10.356, 5.529, 10.378], [2.204, 0.619, 10.676], [10.53, 2.596, 6.701], [0.366, 2.534, 3.782], [4.785, 1.256, 11.539], [3.618, 10.878, 1.282], [8.11, 4.323, 10.151], [2.843, 10.254, 8.97], [0.114, 0.588, 8.262], [0.734, 5.817, 7.299], [0.38, 9.717, 9.213], [5.893, 1.41, 6.335], [3.745, 3.931, 5.234], [2.484, 2.651, 8.286], [3.108, 7.021, 9.853], [5.493, 3.732, 7.792], [5.487, 2.961, 1.657], [10.051, 7.532, 3.117], [8.85, 5.332, 7.815], [4.963, 5.85, 3.866], [8.686, 6.959, 5.938], [9.083, 5.6, 1.286], [10.656, 10.374, 6.958], [8.011, 7.797, 0.931], [6.244, 6.893, 7.751], [8.808, 0.59, 7.677], [7.623, 4.426, 5.427], [10.363, 9.2, 11.044], [11.506, 0.713, 11.565], [10.13, 0.907, 2.399], [1.253, 0.293, 2.338], [9.625, 4.041, 3.601], [6.485, 5.459, 0.145], [8.234, 2.589, 1.115], [3.907, 3.772, 10.499], [3.596, 6.683, 6.734], [0.425, 8.029, 5.339], [6.085, 0.02, 1.879], [7.66, 8.828, 3.506], [5.07, 8.771, 2.948], [9.705, 0.324, 4.951], [1.987, 5.83, 4.598], [3.111, 0.364, 6.996], [8.035, 7.176, 9.864], [5.186, 10.445, 10.206], [6.463, 1.54, 9.125]], "Te": [[5.977, 8.924, 4.626], [10.163, 9.727, 8.885], [9.792, 4.063, 9.279], [9.294, 5.103, 5.891], [3.35, 4.964, 3.551], [1.453, 10.326, 7.666], [8.315, 7.01, 2.669], [3.096, 6.582, 0.235], [3.068, 4.35, 8.904], [11.353, 4.023, 2.843], [4.512, 1.121, 1.739], [10.436, 0.749, 6.711], [6.906, 2.472, 7.514], [9.02, 9.855, 0.5]]}}, "structure_relaxed_by_dft": {"cubic_cell_side_angstrom": 11.694, "positions_angstrom": {"Bi": [[7.892, 0.097, 3.456], [2.464, 1.635, 5.342], [0.814, 1.848, 10.148], [0.942, 10.494, 0.086], [7.451, 3.646, 2.851], [5.427, 9.696, 0.666], [7.154, 11.065, 9.328], [5.419, 5.405, 6.178], [2.89, 10.005, 3.276], [3.92, 8.162, 8.463], [5.979, 3.347, 11.257], [0.595, 6.72, 9.474], [3.913, 0.497, 9.618], [10.254, 8.743, 5.135]], "Nb": [[9.639, 1.54, 0.426], [1.737, 6.865, 6.114], [4.849, 11.279, 6.189], [11.459, 0.183, 3.444], [8.462, 5.877, 11.399], [8.058, 7.326, 8.003]], "O": [[4.272, 9.506, 5.684], [10.685, 10.201, 3.597], [9.856, 2.291, 10.299], [11.05, 2.977, 0.957], [3.905, 8.544, 11.247], [7.565, 9.448, 10.963], [7.2, 1.939, 3.992], [2.434, 8.364, 1.862], [1.342, 4.668, 9.98], [1.065, 7.63, 11.422], [5.524, 10.765, 7.822], [7.885, 9.176, 7.983], [0.906, 0.158, 4.968], [6.481, 10.601, 4.966], [1.904, 8.204, 7.611], [3.835, 0.322, 4.372], [8.612, 0.019, 11.544], [10.199, 7.968, 8.324], [10.382, 5.403, 10.534], [2.183, 0.425, 10.99], [9.722, 3.104, 6.561], [0.418, 2.275, 3.458], [4.639, 1.485, 11.602], [3.748, 10.931, 1.464], [8.179, 4.263, 10.125], [2.843, 10.21, 8.978], [0.865, 0.582, 8.383], [0.732, 5.709, 7.031], [0.31, 9.79, 9.251], [5.727, 1.369, 6.312], [3.921, 3.674, 4.687], [2.812, 2.578, 9.291], [2.891, 6.713, 9.712], [5.308, 3.76, 7.646], [5.496, 3.064, 1.732], [10.13, 7.345, 3.39], [8.98, 5.308, 7.843], [5.075, 5.962, 3.66], [8.657, 7.023, 6.12], [9.389, 5.582, 1.411], [10.574, 10.432, 7.054], [8.334, 7.729, 0.976], [6.299, 6.774, 7.741], [8.402, 0.731, 7.353], [7.625, 4.591, 5.386], [10.395, 9.357, 11.313], [11.295, 0.438, 11.488], [9.961, 0.765, 2.209], [1.072, 11.311, 2.201], [9.701, 3.683, 3.503], [6.844, 5.336, 0.35], [8.201, 2.594, 1.031], [4.134, 4.473, 10.84], [3.637, 6.6, 6.768], [0.591, 8.104, 5.245], [6.162, 0.204, 1.885], [7.673, 8.706, 3.465], [4.949, 9.064, 3.113], [9.772, 0.707, 4.855], [2.297, 5.938, 4.44], [3.188, 0.281, 6.925], [8.162, 7.034, 9.922], [5.356, 10.769, 10.522], [6.272, 1.634, 9.108]], "Te": [[6.032, 8.753, 4.596], [10.103, 9.777, 8.781], [9.88, 4.009, 9.322], [9.351, 5.018, 5.939], [3.547, 4.959, 3.382], [1.412, 10.538, 7.757], [8.473, 6.882, 2.707], [2.789, 7.241, 0.379], [3.109, 4.474, 9.252], [11.332, 3.793, 2.616], [4.554, 1.22, 1.783], [10.069, 1.18, 6.646], [6.733, 2.466, 7.464], [8.866, 9.814, 0.558]]}}, "run_times": ["melt and quench on the learned potential PET-MAD-S 1.6 (with VASP's single points, to correct its pressure), 6 runs (98 to 99 atoms): 7,565 to 9,073 s each on 4 vCPUs (AMD EPYC).", "r²SCAN+rVV10 relaxation in VASP, 6 runs (98 to 99 atoms): 327 to 3,598 s each on 16 vCPUs (AMD EPYC, Intel Xeon).", "r²SCAN response to a field in VASP, 4 runs (98 to 99 atoms): 1,627 to 3,788 s each on 16 vCPUs (AMD EPYC, Intel Xeon).", "r²SCAN response to a field in VASP (again, by damped steps, as the Born charges had missed their sum rule), with no result, 2 runs: 3,810 to 5,421 s each on 16 vCPUs (AMD EPYC, Intel Xeon).", "r²SCAN+rVV10 elastic constants in VASP, 6 runs (98 to 99 atoms): 803 to 1,533 s each on 16 vCPUs (AMD EPYC, Intel Xeon).", "HSE06 levels in VASP, 4 runs (98 to 99 atoms): 127 to 376 s each on 16 vCPUs (AMD EPYC, Intel Xeon).", "r²SCAN optical spectrum in VASP, 4 runs (98 to 99 atoms): 701 to 1,290 s each on 16 vCPUs (AMD EPYC, Intel Xeon).", "r²SCAN response to a field in VASP (again, by damped steps, as the Born charges had missed their sum rule), 2 runs (99 atoms): 3,450 to 4,601 s each on 16 vCPUs (AMD EPYC, Intel Xeon).", "r²SCAN+rVV10 force constants in VASP, 2 runs (99 atoms): 457 to 500 s each on 16 vCPUs (AMD EPYC)."]}